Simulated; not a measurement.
{"formula": "CsSr2PaO5", "space_group": "Immm", "property": "electric field gradients and quadrupole couplings", "method": {"name": "r²SCAN", "program": "dft", "known_error": "In our tests on 74 crystals, 83 quadrupole couplings of various elements lay typically 10% from the measured ones, and within 25% four times in five, though small ones can be far off."}, "notes": ["The gradients are for atoms at rest. Vzz is the tensor's principal value of largest size. A coupling is the size of eQVzz/h, for the isotope's tabulated quadrupole moment Q (Stone, IAEA, INDC(NDS)-0833, 2021). A site's number counts its element's sites in the structure's order. The gradients are calculated with harder PAW data than usual, which can change the gradients at elements other than Pa by about a tenth.", "Spin–orbit coupling is left out, which can move the gradients at and beside Pa. In our tests it moved some heavy elements' by next to nothing, and Bi's in Bi₂Se₃ by over half.", "The remaining notes are on the crystal's structure and ground state.", "Few compounds of Pa have been made, so a missing competing phase is likelier than usual.", "Where empty 5f levels set the gap, that in r²SCAN can be far narrower than a hybrid functional's, and we haven't tested it against measurement.", "With spin–orbit coupling a gap in r²SCAN is usually too narrow, so it needn't be nearer the real one than the gap without."], "caution": "Some of these results are doubtful; see the notes after them.", "structure": {"cell": {"a": 4.431, "b": 6.491, "c": 11.777}, "sites": [["Cs", "2a", 0, 0, 0], ["Sr", "4j", 0.5, 0, 0.2748], ["Pa", "2c", 0.5, 0.5, 0], ["O", "2d", 0.5, 0, 0.5], ["O", "8l", 0, 0.2177, 0.3606]], "relaxed_in": "r²SCAN", "starting_structure": "a calculated one from the Alexandria database"}, "values": {"sites": {"Cs": {"Vzz_1e21_V_per_m2": 13.8, "asymmetry": 0.13, "isotope": "133Cs", "quadrupole_coupling_size_MHz": 1.15, "highest_NQR_line_MHz": 0.245}, "Sr": {"Vzz_1e21_V_per_m2": 6.65, "asymmetry": 0.12, "isotope": "87Sr", "quadrupole_coupling_size_MHz": 49.0, "highest_NQR_line_MHz": 8.16}, "Pa": {"Vzz_1e21_V_per_m2": -33.0, "asymmetry": 0.81, "Vzz_axis": "along c"}, "O1": {"Vzz_1e21_V_per_m2": -0.89, "asymmetry": 0.45, "isotope": "17O", "quadrupole_coupling_size_MHz": 0.551, "highest_NQR_line_MHz": 0.159}, "O2": {"Vzz_1e21_V_per_m2": 2.12, "asymmetry": 0.87, "isotope": "17O", "quadrupole_coupling_size_MHz": 1.31, "highest_NQR_line_MHz": 0.354}}}, "ground_state": {"method": "r²SCAN", "program": "dft", "energy_above_hull_meV_per_atom": 10, "magnetic_order": "none"}, "notes_on_the_results": {"notes": ["Where the asymmetry is near 1, Vzz's sign and axis say little."]}, "run_times": {"this_property": ["r²SCAN single point with electric field gradients (9 atoms, 240 k-points, 800 eV cutoff): 91 s on 4 vCPUs (Intel Xeon)."]}}